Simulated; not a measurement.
{"formula": "Cs2Tl3NpO6", "space_group": "C2/m", "property": "band gap", "method": {"name": "HSE06, without phonons or spin–orbit coupling, but for the values that name the coupling", "program": "dft", "known_error": "In our three tests on gaps that end in an empty f level, HSE06 without spin–orbit coupling lay 0 to 1.1 eV above the measured optical gap."}, "notes": ["The change that spin–orbit coupling makes to the gap is from HSE06 made self-consistent with it.", "Coordinates of k are in the reciprocal axes of the conventional cell."], "structure": {"cell": {"a": 6.971, "b": 12.911, "c": 6.358, "beta": 110.04}, "sites": [["Cs", "4g", 0, 0.1762, 0], ["Tl", "2c", 0, 0, 0.5], ["Tl", "4h", 0, 0.3619, 0.5], ["Np", "2b", 0, 0.5, 0], ["O", "4i", 0.3354, 0, 0.2382], ["O", "8j", 0.1823, 0.3935, 0.1806]], "relaxed_in": "r²SCAN", "starting_structure": "a calculated one from the Alexandria database"}, "values": {"band_gap_eV": 2.4, "gap_type": "indirect, but nearly direct", "valence_top_at": "Γ", "conduction_bottom_at": "zone-boundary point k = (0.5, 0.5, −0.5)", "least_direct_gap_eV": 2.42, "least_direct_gap_at": "Γ", "band_gap_with_spin_orbit_eV": 2.18, "gap_type_with_spin_orbit": "direct, or nearly so", "least_direct_gap_with_spin_orbit_eV": 2.18}, "ground_state": {"method": "r²SCAN", "program": "dft", "energy_above_hull_meV_per_atom": 65, "band_gap_eV": 1.08, "band_gap_with_spin_orbit_eV": 0.95, "magnetic_order": "none"}, "run_times": {"this_property": ["HSE06 single point with band energies, 2 runs (12 atoms): 69 s (20 k-points, bands at 2 k-points) and 98 s (60 k-points, bands at 5 k-points) on 16 vCPUs.", "HSE06+SOC single point with band energies (12 atoms, 20 k-points, bands at 2 k-points): 3.5 min on 16 vCPUs (AMD EPYC).", "Together these used 1.7 vCPU-hours."]}}